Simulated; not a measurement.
{"formula": "TiMnCo2", "space_group": "P4/mmm", "property": "relaxed structure and formation energy", "method": {"name": "r²SCAN", "program": "dft", "known_error": "On magnetic metals in our tests, it missed measured formation enthalpies by 0.08 eV per atom and volumes by 2% on average. Its competing phases and elements may have used one too. Put on one zero, their energies agreed within 0.13 meV per atom in nine of ten, but about one magnetic run in fifty ended in another state."}, "notes": ["A learned potential took the relaxation's first steps, and DFT finished it. No distortion of lower symmetry was looked for, except any that an order of spins or orbitals brings, so the crystal may be unstable against one.", "The hull is built from a list of measured and predicted phases of these elements, in the same method. Most of those were relaxed by a learned potential and then loosely by DFT, which in a few left the potential's cell as it was.", "In our tests the cohesive energies of 22 transition metals missed by 0.4 eV per atom on average, and a compound carries its elements' errors in proportion.", "The states at the Fermi level are averaged over about 0.1 eV.", "The formation energy is relative to ω-Ti (lower in r²SCAN than its usual form), antiferromagnetic δ-Mn (lower in r²SCAN than its usual form) and ferromagnetic fcc Co (lower in r²SCAN than its usual form).", "r²SCAN puts the magnetic metals Cr, Fe and Co too low in energy beside many of their compounds, so one that has been made can seem unstable, most of all where that element is among its competing phases. In our tests, the formation energies of CoSb, Co₂P, Zr₂Co, HfCo₂, FeGe, FeSi and Cr₃Si lay about 0.1 to 0.2 eV per atom above measured ones, but those of Pt's alloys with Cr or Fe (CrPt₃, FePt, FePt₃ and Fe₃Pt) lay about as far below.", "r²SCAN can give a metal moments that are too large, or that the real one lacks, and can choose the wrong order."], "caution": "Some of these results are doubtful; see the notes after them.", "values": {"formation_energy_eV_per_atom": -0.377, "energy_above_hull_meV_per_atom": 0, "cohesive_energy_eV_per_atom": 4.72, "band_gap_eV": 0.0, "states_at_fermi_level_per_eV_per_atom": 0.22, "unenhanced_sommerfeld_coefficient_mJ_per_K2_per_mol_of_atoms": 0.52, "density_g_per_cm3": 7.34, "volume_Å3_per_atom": 12.48, "magnetic_order": "ferrimagnetic", "kind_of_order_is_decided_in_this_method": true, "net_moment_μB_per_formula_unit": 4.98, "dimensions_of_bonding": 3, "is_polar": false, "nearest_neighbours_Å": {"Mn–Co": 2.53, "Ti–Co": 2.53}, "neighbours": {"Ti": "8 Co at 2.53 Å, 4 Mn at 2.88 Å and 2 Ti at 3.01 Å", "Mn": "8 Co at 2.53 Å, 4 Ti at 2.88 Å and 2 Mn at 3.01 Å", "Co": "4 Ti at 2.53 Å, 4 Mn at 2.53 Å and 4 Co at 2.88 Å"}, "lowest_mixture_of_other_formulas": [{"formula": "Ti2MnCo3", "space_group": "P-3m1", "share_of_atoms": 0.6, "formation_energy_eV_per_atom": -0.4, "structure_is_by_analogy": true}, {"formula": "TiMn3Co4", "space_group": "Im-3m", "share_of_atoms": 0.4, "formation_energy_eV_per_atom": -0.277, "structure_is_from": "Alexandria"}], "energy_above_that_mixture_meV_per_atom": -26}, "structure": {"cell": {"a": 4.069, "c": 3.014}, "sites": [["Ti", "1a", 0, 0, 0], ["Mn", "1c", 0.5, 0.5, 0], ["Co", "2e", 0, 0.5, 0.5]], "relaxed_in": "r²SCAN", "before_relaxation": {"source": "a calculated one from the Open Quantum Materials Database", "space_group": "P4/mmm", "cell": {"a": 4.015, "c": 3.031}, "sites": [["Ti", "1a", 0, 0, 0], ["Mn", "1c", 0.5, 0.5, 0], ["Co", "2e", 0, 0.5, 0.5]]}}, "notes_on_the_results": {"notes": ["Another structure of this formula, one from the Materials Project in space group Fm-3m, lies 1 meV per atom below the crystal, which counts as a tie, and has nearly the same volume.", "Its electrons could fill whole bands, but these overlap the next by at least 1.79 eV."]}, "run_times": {"relaxation_and_ground_state": ["The learned potential PET-OMat, first guess at the structure, which DFT may not use (4 atoms): 12 s on 4 vCPUs (AMD EPYC).", "r²SCAN single point, 4 runs (4 atoms, spin-polarised): from 9 s (160 k-points) to 99 s (882 k-points, light settings) on 4 vCPUs (AMD EPYC), summing to 2.8 min.", "r²SCAN single point (8 atoms, 512 k-points, spin-polarised, light settings): 28 s on 16 vCPUs (AMD EPYC).", "r²SCAN relaxation (4 atoms, 784 k-points, spin-polarised, 5 steps): 13 s on 4 vCPUs (AMD EPYC).", "r²SCAN relaxation, 3 runs (spin-polarised): from 16 s (8 atoms, 378 k-points, 5 steps) to 19 s (8 atoms, 384 k-points, 6 steps) on 16 vCPUs (AMD EPYC), summing to 54 s.", "r²SCAN single point, 8 runs (spin-polarised, light settings): from 10 s (4 atoms, 882 k-points) to 30 s (8 atoms, 448 k-points) on 4 vCPUs (AMD EPYC), summing to 2.1 min.", "r²SCAN single point, 3 runs (spin-polarised): from 11 s (8 atoms, 8×8×8 k-mesh, light settings) to 14 s (8 atoms, 864 k-points) on 16 vCPUs, summing to 39 s.", "r²SCAN single point with band energies (4 atoms, 4,312 k-points, bands at 373 k-points, spin-polarised): 12 s on 16 vCPUs (AMD EPYC).", "Together these used 57 vCPU-minutes."]}}